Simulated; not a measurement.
{"formula": "ZrAu2Zn6", "space_group": "C2/m", "property": "optical response and colour of a metal", "method": {"name": "r²SCAN", "program": "dft", "known_error": "In our tests on 21 metals, its reflectance near 633 nm missed the measured one by 4 percentage points in the median, but by 19 to 28 in copper, TiN and AuAl₂, and in an earlier test by 38 in VN."}, "notes": ["The spectrum is that of independent particles, without local fields or spin–orbit coupling. The free electrons' damping isn't calculated, but taken as 0.1 eV. The transitions between bands are smeared by 0.1 eV, and their lifetimes, which would smooth peaks and dips, are left out.", "A reflectance is a flat surface's at normal incidence, and the colour is that of its mirror reflection in daylight. They and ε are means over polarisations. The film is free-standing and has that mean ε, and the sunlight is AM1.5G. The sphere is far smaller than the wavelength, and a value for a range is a mean over photon energy. The dip is the lowest clear local minimum from 390 to 750 nm, and its place is only rough.", "r²SCAN puts the filled d bands of Au too high, so any transitions from them begin too low, in a true metal by some tenths of an eV.", "The lowest plasmon is taken as the first energy at which ε₁ rises through zero with an ε₂ under 2, or under 5 if that zero is sharp. The strongest peak of energy loss can lie far higher. Over 8 eV ε₁ often grazes zero, so the plasmon can be many eV wide, and another zero could have counted. Its energy hasn't been tested against measurement."], "caution": "The crystal's structure or ground state is in some doubt; see the notes after the results.", "structure": {"cell": {"a": 8.404, "b": 4.222, "c": 8.352, "beta": 106.65}, "sites": [["Zr", "2a", 0, 0, 0], ["Au", "4i", 0.2964, 0, 0.7936], ["Zn", "4i", 0.0237, 0, 0.3521], ["Zn", "4i", 0.3387, 0, 0.4629], ["Zn", "4i", 0.3732, 0, 0.1535]], "relaxed_in": "r²SCAN", "starting_structure": "a calculated one from the Alexandria database"}, "values": {"unscreened_plasma_energy_of_free_electrons_eV": 4.5, "least_unscreened_plasma_energy_over_polarisations_eV": 3.57, "polarisation_of_plasmon_and_onset": "in the direction in which the crystal conducts best", "lowest_plasmon_eV": 12.71, "interband_onset_eV": null, "reflectance_percent": {"450 nm": 61, "550 nm": 60, "633 nm": 61, "650 nm": 62}, "permittivity_at_633_nm": {"ε1": -3.6, "ε2": 30}, "dip_in_reflectance": {"wavelength_nm": 530, "reflectance_percent": 60}, "interband_ε2": {"0.5 eV": 40, "0.75 eV": 38, "1 eV": 42, "1.25 eV": 42, "1.5 eV": 37, "2 eV": 28, "3 eV": 21, "5 eV": 5.2}, "plasmonic_quality_−ε1/ε2_at_633_nm": 0.12, "colour_CIELAB": {"L*": 82, "a*": 1, "b*": -1, "C*": 2}, "sunlight_absorbed_by_an_opaque_piece_percent": 37, "daylight_through_a_10_nm_film_percent": 16, "width_of_hyperbolic_range_eV": 0.0, "absorption_of_a_small_sphere_in_water_um2_per_um3": {"400 to 700 nm": 10, "700 to 1350 nm": 3.7}, "mean_interband_ε2_from_800_to_2500_nm": 40}, "ground_state": {"method": "r²SCAN", "program": "dft", "energy_above_hull_meV_per_atom": 65, "magnetic_order": "none"}, "notes_on_the_results": {"notes": ["The free electrons' plasma energy is 4.50 eV (5.1 along b, 4.7 perpendicular to the bc plane and 3.6 along c). The plasmon is given for light polarised in the direction in which the crystal conducts best. That polarisation's ε₁ first rises through zero at 1.04 eV, but with an ε₂ of 34 that is too damped to count as a plasmon. The lowest zero that is sharp, or has little loss, is the plasmon at 12.71 eV.", "For light polarised in the direction in which the crystal conducts best, the ε₂ of the transitions between bands is already over 1 at 0.3 eV, the lowest energy that is looked at, so no onset is given. A clear window, in which it stays under 1 just above the plasmon, is looked for only where the plasmon lies under 5 eV.", "At 633 nm, by axis, ε is −10 + 37i at 33° from c, −2.4 + 26i along b and 1.6 + 26i at 16° from a. Depending on the polarisation, the reflectance runs from 57 to 68%, a contrast of 11 points.", "The absorption of a small sphere of it in water has no strong, clear peak between 0.5 and 5 eV, but rises to 90 μm² per μm³ by 5 eV. The sphere's plasmon needs ε₁ near −3.5 and a small ε₂.", "From 1.38 eV to 2.53 eV, ε₁ is negative for one polarisation and positive for another, and that is the widest of several such stretches. But to count as hyperbolic it has to be larger in size than ε₂ in both, and no such range is 0.05 eV wide. Within that stretch it comes nearest at 1.56 eV, where ε is −7.0 + 45i at 5° from c and 6.3 + 32i nearly perpendicular to the bc plane.", "The remaining notes are on the crystal's structure and ground state.", "Started from a learned potential's guess instead, DFT relaxes the crystal into another form, with space group C2/m and 16.18 Å³ per atom, which is 11 meV per atom lower, and which the energy above the hull doesn't count."]}, "run_times": {"this_property": ["r²SCAN single point with independent-particle optics (9 atoms, 400 k-points, 200-point k-mesh for the optics, 111 bands, k·p interpolation between the k-points): 2.4 min on 4 vCPUs (AMD EPYC)."]}}